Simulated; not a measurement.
{"molecule": "Ta(NtBu)(NMe2)3", "what": "The cross section and rate for the ionisation of (tert-butylimido)tris(dimethylamido)tantalum by electrons, with its polarisability, in the gas", "formula": "C10H27N4Ta", "ligands": {"NtBu": "tert-butylimido", "NMe2": "dimethylamido"}, "about": "Each species is calculated as one molecule in vacuum, in its lowest form found. Molecules are chosen to fill series, and some have never been made.", "series": ["The ions of Ta(NtBu)X3, in the gas", "The ions of Ta(NtBu)(NMe2)ₙ, in the gas"], "method": {"structure": "The lowest form found of the neutral, a singlet, from starts that the learned potential OrbMol-v2 proposed. It was relaxed in ωB97X-D3(BJ), in PySCF.", "cross_section": "The binary-encounter-Bethe (BEB) model of Kim and Rudd (Phys. Rev. A 50, 3954), a formula with no fitted constant, on the binding and kinetic energies of Hartree–Fock orbitals from PySCF 2.15.1. Those are in def2-TZVP. The level with the largest share (100%) of the orbital that ωB97X-D3(BJ)'s ion lacks is moved to ωB97M-V's vertical ionisation energy, as is any that lies above that, and the others keep Hartree–Fock's energies, which are often too deep. The rates depend strongly on those levels, so they're rougher than the peak. It's the total over all the ions that a collision gives, but leaves out excitation followed by autoionisation. Orbitals of like energies are listed together. Atoms beyond Ne have that basis uncontracted, and SBKJC core potentials, after Huo and Kim (Chem. Phys. Lett. 319, 576). Ionisation from those cores is left out.", "on_G₀W₀'s_levels": "The same sum, on ωB97X-D3(BJ)'s orbitals in that basis, with their binding energies from PySCF's G₀W₀ (density-fitted, by analytic continuation), and with no level moved. Each estimates a band of the photoelectron spectrum, without spin–orbit coupling, though beyond about 20 eV a real band often breaks up into satellites. Levels that DFT puts deeper than 40 eV only keep DFT's energies, and are marked so. A level's make-up is Löwdin's, in the free atoms' orbitals.", "dipole_and_polarisability": "ωB97M-V without its VV10 term, in PySCF, with all electrons in x2c-TZVPPall and diffuse functions. The polarisability is the electronic part alone, from the dipole in small static fields."}, "checks_against_measurements": ["On 1 measured peak cross section of a transition metal's compound, BEB on Hartree–Fock's levels is off by 0.30 Å² (2.0%), but that is too few to judge. BEB on G₀W₀'s levels is off by 9.7%.", "The rates, and the cross sections away from the peak, aren't checked.", "On 23 measured first photoelectron bands of transition metals' compounds (mostly closed shells), G₀W₀ is off by a mean of 0.25 eV (2.6%) and at most 0.7 eV, which passes the limit of 5% that was set beforehand. Their deeper levels aren't checked.", "On 16 measured polarisabilities (of hydrides, halides, three metallocenes and OsO4), ωB97M-V is off by a mean of 0.31 Å³ (3.6%), which passes the limit of 6% that was set beforehand, as do its trends. It had no case like this one, so this counts as unchecked."], "vertical_ionisation_energy_eV": {"ωB97M-V": 7.42, "PBE0-D3(BJ)": 6.96, "r²SCAN-D4": 6.69, "B2GP-PLYP-D3(BJ)": 7.13}, "Hartree–Fock_orbitals_[binding_eV,kinetic_eV,electrons]": [[8.7, 42.8, 2, "moved to the ionisation energy"], [9.3, 40.7, 4], [10.0, 38.6, 4], [12.7, 37.1, 8], [13.1, 39.3, 4], [13.6, 28.3, 2], [13.7, 33.4, 4], [14.1, 34.0, 2], [14.5, 27.4, 10], [16.0, 27.9, 4], [16.2, 32.9, 6], [16.7, 28.2, 8], [17.0, 28.8, 4], [17.6, 28.2, 2], [19.5, 40.2, 2], [22.4, 39.8, 6], [25.0, 34.7, 4], [25.8, 37.0, 6], [26.0, 46.6, 2], [30.8, 41.7, 2], [31.9, 47.1, 6], [49.5, 45.9, 6], [88.2, 35.9, 2], [305.7, 436.0, 20], [422.3, 601.9, 8]], "BEB_cross_section_Å²": {"8 eV": 0.125, "10 eV": 0.772, "12 eV": 2.2, "15 eV": 5.39, "20 eV": 13.8, "30 eV": 26.6, "50 eV": 37.5, "70 eV": 40.1, "100 eV": 39.2, "200 eV": 31.3, "500 eV": 18.4, "1000 eV": 11.2}, "its_peak": {"eV": 76, "Å²": 40.2}, "BEB_rate_coefficient_for_Maxwellian_electrons_m³_per_s": {"kT = 2 eV": {"value": 1.3e-15, "with_the_methods'_highest_and_lowest_ionisation_energies": [1.3e-15, 1.6e-15]}, "kT = 3 eV": {"value": 8.6e-15, "with_the_methods'_highest_and_lowest_ionisation_energies": [8.6e-15, 9.9e-15]}, "kT = 5 eV": {"value": 5.2e-14, "with_the_methods'_highest_and_lowest_ionisation_energies": [5.2e-14, 5.6e-14]}, "kT = 10 eV": {"value": 2.7e-13, "with_the_methods'_highest_and_lowest_ionisation_energies": [2.7e-13, 2.8e-13]}}, "on_G₀W₀'s_levels": {"G₀W₀_levels_[binding_eV,kinetic_eV,electrons,make-up]": [[7.6, 44.3, 2, "77% N 2p"], [8.2, 41.7, 4, "69% N 2p"], [8.9, 40.1, 4, "54% N 2p, 23% Ta 5d"], [11.3, 41.9, 4, "35% N 2p, 28% C 2p"], [11.7, 38.7, 2, "36% N 2p, 28% C 2p"], [11.8, 34.5, 4, "59% C 2p, 27% H 1s"], [11.9, 42.5, 2, "37% C 2p, 31% N 2p"], [12.8, 29.1, 2, "57% C 2p, 42% H 1s"], [12.8, 33.9, 4, "54% C 2p, 34% H 1s"], [13.0, 34.3, 2, "50% C 2p, 32% H 1s"], [13.6, 28.0, 10, "59% C 2p, 36% H 1s"], [14.9, 29.0, 6, "59% C 2p, 24% H 1s"], [14.9, 33.5, 6, "50% C 2p, 24% N 2p"], [15.1, 31.5, 2, "47% C 2p, 21% H 1s"], [15.3, 28.3, 8, "49% C 2p, 24% H 1s"], [16.0, 28.5, 2, "48% C 2p, 24% H 1s"], [17.2, 40.4, 2, "32% C 2p, 22% H 1s"], [19.7, 40.9, 6, "31% H 1s, 22% C 2s"], [22.0, 35.6, 4, "47% C 2s, 33% H 1s"], [22.2, 46.8, 2, "30% N 2s, 25% C 2s"], [22.6, 38.3, 6, "47% C 2s, 30% H 1s"], [26.0, 41.9, 2, "49% C 2s, 20% N 2s"], [26.9, 47.7, 6, "42% N 2s, 27% C 2s"], [44.3, 45.9, 6, "95% Ta 5p", "DFT's"], [78.6, 36.4, 2, "95% Ta 5s", "DFT's"], [279.7, 435.5, 20, "99% C 1s", "DFT's"], [391.2, 601.4, 8, "100% N 1s", "DFT's"]], "BEB_cross_section_Å²": {"8 eV": 0.0801, "10 eV": 1.48, "12 eV": 3.35, "15 eV": 8.09, "20 eV": 18.5, "30 eV": 33.1, "50 eV": 44.5, "70 eV": 46.7, "100 eV": 45.2, "200 eV": 35.6, "500 eV": 20.7, "1000 eV": 12.5}, "its_peak": {"eV": 72, "Å²": 46.8}, "BEB_rate_coefficient_for_Maxwellian_electrons_m³_per_s": {"kT = 2 eV": 1.9e-15, "kT = 3 eV": 1.3e-14, "kT = 5 eV": 7.1e-14, "kT = 10 eV": 3.4e-13}, "agreement": "Its first level, at 7.59 eV, is 2% above ωB97M-V's vertical ionisation energy. Its peak is 16% above that on Hartree–Fock's levels, and its rate at kT = 3 eV is 46% above theirs."}, "in_ωB97M-V": {"dipole_moment_D": 1.47, "mean_polarisability_Å³": 31.2}, "atoms_in_ωB97X-D3(BJ)_Å": "Ta 0.000 0.000 0.000; C -1.599 -1.739 -3.214; C -1.462 -2.246 -1.770; C -2.854 -2.524 -1.182; C -0.622 -3.532 -1.747; N -0.807 -1.239 -0.975; H -2.185 -0.808 -3.237; H -2.103 -2.485 -3.850; H -0.605 -1.533 -3.641; H -3.384 -3.296 -1.765; H -3.462 -1.605 -1.190; H -2.766 -2.872 -0.141; H -0.515 -3.899 -0.714; H -1.093 -4.325 -2.351; H 0.384 -3.337 -2.151; C 2.390 -1.980 0.361; N 1.841 -0.644 0.461; C 2.828 0.333 0.882; H 2.782 -2.330 1.336; H 1.616 -2.685 0.030; H 3.227 -2.021 -0.365; H 2.399 1.350 0.906; H 3.689 0.369 0.187; H 3.220 0.115 1.894; C 0.332 2.940 -0.365; N 0.105 1.692 -1.069; C -0.096 1.885 -2.490; H 0.437 2.773 0.721; H -0.513 3.644 -0.497; H 1.253 3.449 -0.712; H -0.275 0.921 -2.983; H -0.966 2.542 -2.691; H 0.788 2.356 -2.963; C -2.424 -0.112 1.969; N -1.068 0.299 1.669; C -0.418 0.939 2.797; H -2.875 -0.601 1.096; H -2.453 -0.826 2.817; H -3.056 0.754 2.246; H 0.627 1.202 2.560; H -0.934 1.872 3.097; H -0.385 0.273 3.682", "run_times": ["ωB97X-D3(BJ) relaxations of a neutral species, with its vibrations, and its single points in four functionals and with spin–orbit coupling, and its ions at that structure, its Hartree–Fock orbitals and its dipole in small fields, in PySCF (42 atoms): 3,252 s on 32 vCPUs (Intel Xeon).", "ωB97X-D3(BJ) single points of a neutral and its cation, with the neutral's Hartree–Fock orbitals and G0W0 levels, in PySCF (42 atoms): 1,496 s on 32 vCPUs (AMD EPYC)."]}